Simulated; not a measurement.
{"formula": "LaLuO3", "space_group": "Pnma", "property": "surface energy and band edges", "of": {"face": "(0 1 0)", "terminations": ["O, with Lu at 0.53 Å beneath it as cut", "LaO, with O at 1.56 Å beneath it as cut"]}, "method": {"name": "r²SCAN on a slab", "program": "dft"}, "notes": ["The cut breaks 17.2 La–O (2.39 to 3.03 Å) and 5.7 Lu–O (2.23 Å) bonds per nm², for the two new faces together.", "The slab's two sides differ, so its energy and stress are their means, and any pair of numbers is in the order of the terminations.", "The slab is bare and stoichiometric. A learned potential (PET-OMat) chose its cut.", "The remaining notes are on the crystal's structure and ground state.", "The gap in r²SCAN is typically 20 to 30% too narrow, by our tests."], "caution": "Some of these results are doubtful; see the notes after them.", "structure": {"cell": {"a": 6.007, "b": 8.373, "c": 5.819}, "sites": [["La", "4c", 0.049, 0.25, 0.4856], ["Lu", "4a", 0, 0, 0], ["O", "4c", 0.4496, 0.25, 0.6199], ["O", "8d", 0.1964, 0.5637, 0.6947]], "relaxed_in": "r²SCAN", "starting_structure": "a calculated one from the Materials Project", "slab": {"atoms": 60, "thickness_A": 25.1, "surface_cell": {"a": 5.82, "b": 6.01, "gamma": 90.0}}}, "values": {"mean_surface_energy_J_per_m2": null, "ionisation_energy_eV": null, "electron_affinity_eV": null}, "ground_state": {"method": "r²SCAN", "program": "dft", "energy_above_hull_meV_per_atom": 0, "magnetic_order": "none"}, "notes_on_the_results": {"notes": ["As cut, the slab has an electric field inside, from a polar cut or from charge that passes between its sides, and it wasn't relaxed. Another termination of this face needn't have one. Such a field tilts a slab's levels, and makes its energy depend on its thickness. So its figures are unreliable, and none is given as a value."], "on_the_method": {"known_error": "None applies, since it gives no value."}}, "run_times": {"this_property": ["The learned potential PET-OMat, first guess at the structure, which DFT may not use (20 atoms): 8 s on 4 vCPUs (AMD EPYC).", "The learned potential PET-OMat, screening and relaxations of candidate slabs, 4 runs (at most 128 atoms): from 69 s (1 face) to 7.0 min (14 faces) on 16 vCPUs, summing to 11 min.", "r²SCAN relaxation in a fixed cell, 6 runs (cell with vacuum): from 45 s (40 atoms, 6 k-points, 3 steps) to 6.8 min (60 atoms, 6 k-points, 6 steps) on 16 vCPUs (AMD EPYC), summing to 21 min.", "r²SCAN single point, 8 runs: from 17 s (20 atoms, 60 k-points) to 2.2 min (40 atoms, 12 k-points, cell with vacuum) on 4 vCPUs (AMD EPYC), summing to 8.9 min.", "r²SCAN single point, 7 runs: from 35 s (20 atoms, 720 k-points) to 9.4 min (60 atoms, 90 k-points, cell with vacuum) on 16 vCPUs (AMD EPYC), summing to 19 min.", "r²SCAN single point with band energies, 3 runs (60 atoms, cell with vacuum): from 3.5 min (16 k-points, bands at 22 k-points) to 5.4 min (12 k-points, bands at 22 k-points) on 16 vCPUs (AMD EPYC), summing to 13 min.", "r²SCAN single point with band energies, 2 runs (20 atoms, 24 k-points, bands at 1 k-point): 24 s each on 4 vCPUs (AMD EPYC).", "HSE06 single point with band energies (20 atoms, 24 k-points, bands at 1 k-point): 78 s on 16 vCPUs (AMD EPYC).", "HSE06 single point, 3 runs (40 atoms, cell with vacuum): from 9.2 min to 15 min (both of those: 6 k-points) on 16 vCPUs (AMD EPYC), summing to 34 min.", "Together these used 27 vCPU-hours.", "These runs were for 4 cuts of its faces together."]}}